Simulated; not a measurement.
{"formula": "TaNbO5", "space_group": "Pnma", "property": "infrared spectrum", "method": {"name": "r²SCAN, from the harmonic vibrations at Γ and the Born charges", "program": "dft", "known_error": "In our tests of r²SCAN on 200 measured infrared and Raman lines of 41 crystals, half of the frequencies were within 1.6% and nine in ten within 7%, soft ones worst, but no intensity was compared with a measurement."}, "notes": ["By symmetry, the optical modes are 11Ag + 7B1g + 11B2g + 7B3g, seen in Raman spectra alone; 13B1u + 9B2u + 13B3u, seen in infrared spectra alone; and 10Au, seen in neither.", "Only a few kinds of bond are examined in naming a mode's motion, so it may also stretch others.", "The lines are at their harmonic, transverse frequencies, and a negative one is imaginary. Stability away from Γ wasn't calculated. Intensities are areas, averaged over directions and for a mole of the formula as it's written. A relative one has the largest as 100, and is null where symmetry forbids the line. Brackets give the direction of the field that is absorbed. Only the main shares of the kinetic energy are given.", "The values leave out spin–orbit coupling.", "The remaining notes are on the crystal's structure and ground state.", "Another structure of this formula, one from our own calculations in space group P-1, lies 87 meV per atom below the crystal.", "The gap in r²SCAN is typically 20 to 30% too narrow, by our tests."], "caution": "Some of these results are doubtful; see the notes after them.", "values": {"infrared_active_lines": 35, "strongest_line_cm-1": 619, "its_intensity_km_per_mol": 2618, "total_intensity_km_per_mol": 16573, "highest_polar_longitudinal_frequency_cm-1": 1023, "lines": [{"frequency_cm-1": -17, "symmetry": "Au", "relative_intensity": null, "raman_active": false, "kinetic_energy": "O 63%, Ta 30%"}, {"frequency_cm-1": -12, "symmetry": "B2u (∥ b)", "relative_intensity": 2, "raman_active": false, "kinetic_energy": "O 95%"}, {"frequency_cm-1": 51, "symmetry": "B2g", "relative_intensity": null, "raman_active": true, "kinetic_energy": "O 77%"}, {"frequency_cm-1": 55, "symmetry": "Au", "relative_intensity": null, "raman_active": false, "kinetic_energy": "O 49%, Nb 34%, Ta 17%"}, {"frequency_cm-1": 60, "symmetry": "B3u (∥ a)", "relative_intensity": 0, "raman_active": false, "kinetic_energy": "Ta 47%, Nb 29%, O 24%"}, {"frequency_cm-1": 72, "symmetry": "B3g", "relative_intensity": null, "raman_active": true, "kinetic_energy": "Ta 53%, O 46%"}, {"frequency_cm-1": 74, "symmetry": "B1g", "relative_intensity": null, "raman_active": true, "kinetic_energy": "O 52%, Ta 47%"}, {"frequency_cm-1": 77, "symmetry": "B1g", "relative_intensity": null, "raman_active": true, "kinetic_energy": "O 93%"}, {"frequency_cm-1": 89, "symmetry": "Ag", "relative_intensity": null, "raman_active": true, "kinetic_energy": "Ta 69%, O 22%"}, {"frequency_cm-1": 103, "symmetry": "Au", "relative_intensity": null, "raman_active": false, "kinetic_energy": "O 49%, Nb 41%"}, {"frequency_cm-1": 108, "symmetry": "B2u (∥ b)", "relative_intensity": 62, "raman_active": false, "kinetic_energy": "Nb 58%, O 33%"}, {"frequency_cm-1": 114, "symmetry": "Ag", "relative_intensity": null, "raman_active": true, "kinetic_energy": "Ta 41%, O 36%, Nb 23%"}, {"frequency_cm-1": 119, "symmetry": "B3g", "relative_intensity": null, "raman_active": true, "kinetic_energy": "O 96%"}, {"frequency_cm-1": 129, "symmetry": "B1u (∥ c)", "relative_intensity": 0, "raman_active": false, "kinetic_energy": "Ta 48%, O 45%"}, {"frequency_cm-1": 130, "symmetry": "B2g", "relative_intensity": null, "raman_active": true, "kinetic_energy": "Ta 73%"}, {"frequency_cm-1": 130, "symmetry": "Au", "relative_intensity": null, "raman_active": false, "kinetic_energy": "O 88%"}, {"frequency_cm-1": 157, "symmetry": "B2u (∥ b)", "relative_intensity": 0, "raman_active": false, "kinetic_energy": "O 100%"}, {"frequency_cm-1": 167, "symmetry": "B2g", "relative_intensity": null, "raman_active": true, "kinetic_energy": "Ta 72%, O 24%"}, {"frequency_cm-1": 167, "symmetry": "Au", "relative_intensity": null, "raman_active": false, "kinetic_energy": "O 95%"}, {"frequency_cm-1": 168, "symmetry": "B1u (∥ c)", "relative_intensity": 8, "raman_active": false, "kinetic_energy": "Nb 52%, O 30%, Ta 18%"}, {"frequency_cm-1": 169, "symmetry": "B3u (∥ a)", "relative_intensity": 1, "raman_active": false, "kinetic_energy": "O 89%"}, {"frequency_cm-1": 183, "symmetry": "B2u (∥ b)", "relative_intensity": 4, "raman_active": false, "kinetic_energy": "O 85%"}, {"frequency_cm-1": 185, "symmetry": "B3g", "relative_intensity": null, "raman_active": true, "kinetic_energy": "O 81%, Ta 16%"}, {"frequency_cm-1": 194, "symmetry": "B1u (∥ c)", "relative_intensity": 8, "raman_active": false, "kinetic_energy": "O 42%, Nb 34%, Ta 24%"}, {"frequency_cm-1": 195, "symmetry": "Ag", "relative_intensity": null, "raman_active": true, "kinetic_energy": "Ta 46%, O 37%, Nb 17%"}, {"frequency_cm-1": 199, "symmetry": "B3u (∥ a)", "relative_intensity": 0, "raman_active": false, "kinetic_energy": "Nb 46%, O 31%, Ta 22%"}, {"frequency_cm-1": 200, "symmetry": "B1g", "relative_intensity": null, "raman_active": true, "kinetic_energy": "O 82%, Ta 17%"}, {"frequency_cm-1": 231, "symmetry": "Ag", "relative_intensity": null, "raman_active": true, "kinetic_energy": "O 79%, Nb 20%"}, {"frequency_cm-1": 239, "symmetry": "B2u (∥ b)", "relative_intensity": 2, "raman_active": false, "kinetic_energy": "O 99%"}, {"frequency_cm-1": 250, "symmetry": "Au", "relative_intensity": null, "raman_active": false, "kinetic_energy": "O 89%"}, {"frequency_cm-1": 250, "symmetry": "B1u (∥ c)", "relative_intensity": 3, "raman_active": false, "kinetic_energy": "O 63%, Ta 19%, Nb 18%"}, {"frequency_cm-1": 254, "symmetry": "B3u (∥ a)", "relative_intensity": 16, "raman_active": false, "kinetic_energy": "O 68%, Nb 24%"}, {"frequency_cm-1": 256, "symmetry": "B1u (∥ c)", "relative_intensity": 29, "raman_active": false, "kinetic_energy": "O 85%"}, {"frequency_cm-1": 264, "symmetry": "Au", "relative_intensity": null, "raman_active": false, "kinetic_energy": "O 81%, Ta 18%"}, {"frequency_cm-1": 264, "symmetry": "B1g", "relative_intensity": null, "raman_active": true, "kinetic_energy": "O 69%, Ta 16%"}, {"frequency_cm-1": 265, "symmetry": "B3u (∥ a)", "relative_intensity": 6, "raman_active": false, "kinetic_energy": "O 46%, Nb 37%, Ta 17%"}, {"frequency_cm-1": 271, "symmetry": "B3u (∥ a)", "relative_intensity": 11, "raman_active": false, "kinetic_energy": "O 77%"}, {"frequency_cm-1": 291, "symmetry": "B3g", "relative_intensity": null, "raman_active": true, "kinetic_energy": "O 79%, Ta 15%"}, {"frequency_cm-1": 296, "symmetry": "B3u (∥ a)", "relative_intensity": 19, "raman_active": false, "kinetic_energy": "O 82%"}, {"frequency_cm-1": 297, "symmetry": "Ag", "relative_intensity": null, "raman_active": true, "kinetic_energy": "Nb 47%, O 46%"}, {"frequency_cm-1": 297, "symmetry": "B2u (∥ b)", "relative_intensity": 9, "raman_active": false, "kinetic_energy": "O 76%, Ta 24%"}, {"frequency_cm-1": 299, "symmetry": "B1u (∥ c)", "relative_intensity": 8, "raman_active": false, "kinetic_energy": "O 94%"}, {"frequency_cm-1": 300, "symmetry": "B2g", "relative_intensity": null, "raman_active": true, "kinetic_energy": "O 53%, Nb 44%"}, {"frequency_cm-1": 305, "symmetry": "B2g", "relative_intensity": null, "raman_active": true, "kinetic_energy": "Nb 49%, O 43%"}, {"frequency_cm-1": 317, "symmetry": "B3g", "relative_intensity": null, "raman_active": true, "kinetic_energy": "O 78%, Nb 20%"}, {"frequency_cm-1": 321, "symmetry": "B2u (∥ b)", "relative_intensity": 0, "raman_active": false, "kinetic_energy": "O 100%"}, {"frequency_cm-1": 323, "symmetry": "Ag", "relative_intensity": null, "raman_active": true, "kinetic_energy": "O 52%, Nb 32%, Ta 16%"}, {"frequency_cm-1": 323, "symmetry": "B1u (∥ c)", "relative_intensity": 3, "raman_active": false, "kinetic_energy": "O 80%, Ta 18%"}, {"frequency_cm-1": 330, "symmetry": "B2g", "relative_intensity": null, "raman_active": true, "kinetic_energy": "O 64%, Nb 21%"}, {"frequency_cm-1": 336, "symmetry": "B3g", "relative_intensity": null, "raman_active": true, "kinetic_energy": "Nb 68%, O 31%"}, {"frequency_cm-1": 338, "symmetry": "B1g", "relative_intensity": null, "raman_active": true, "kinetic_energy": "O 66%, Nb 33%"}, {"frequency_cm-1": 340, "symmetry": "B1g", "relative_intensity": null, "raman_active": true, "kinetic_energy": "O 49%, Nb 48%"}, {"frequency_cm-1": 348, "symmetry": "Au", "relative_intensity": null, "raman_active": false, "kinetic_energy": "O 97%"}, {"frequency_cm-1": 358, "symmetry": "B2g", "relative_intensity": null, "raman_active": true, "kinetic_energy": "O 90%"}, {"frequency_cm-1": 361, "symmetry": "Ag", "relative_intensity": null, "raman_active": true, "kinetic_energy": "O 58%, Nb 41%"}, {"frequency_cm-1": 366, "symmetry": "Ag", "relative_intensity": null, "raman_active": true, "kinetic_energy": "O 91%"}, {"frequency_cm-1": 375, "symmetry": "B1u (∥ c)", "relative_intensity": 0, "raman_active": false, "kinetic_energy": "O 99%"}, {"frequency_cm-1": 378, "symmetry": "B3u (∥ a)", "relative_intensity": 1, "raman_active": false, "kinetic_energy": "O 98%"}, {"frequency_cm-1": 383, "symmetry": "B2g", "relative_intensity": null, "raman_active": true, "kinetic_energy": "O 55%, Nb 45%"}, {"frequency_cm-1": 389, "symmetry": "B3u (∥ a)", "relative_intensity": 9, "raman_active": false, "kinetic_energy": "O 82%"}, {"frequency_cm-1": 418, "symmetry": "B1u (∥ c)", "relative_intensity": 3, "raman_active": false, "kinetic_energy": "O 61%, Nb 37%"}, {"frequency_cm-1": 520, "symmetry": "Au", "relative_intensity": null, "raman_active": false, "kinetic_energy": "O 99%", "motion": "stretches Nb–O"}, {"frequency_cm-1": 521, "symmetry": "B2u (∥ b)", "relative_intensity": 91, "raman_active": false, "kinetic_energy": "O 99%", "motion": "stretches Nb–O"}, {"frequency_cm-1": 610, "symmetry": "B3u (∥ a)", "relative_intensity": 37, "raman_active": false, "kinetic_energy": "O 94%", "motion": "stretches Nb–O"}, {"frequency_cm-1": 619, "symmetry": "B1u (∥ c)", "relative_intensity": 100, "raman_active": false, "kinetic_energy": "O 93%", "motion": "stretches Nb–O"}, {"frequency_cm-1": 666, "symmetry": "Ag", "relative_intensity": null, "raman_active": true, "kinetic_energy": "O 89%", "motion": "stretches Ta–O and Nb–O"}, {"frequency_cm-1": 669, "symmetry": "B3u (∥ a)", "relative_intensity": 99, "raman_active": false, "kinetic_energy": "O 90%", "motion": "stretches Ta–O"}, {"frequency_cm-1": 689, "symmetry": "B1u (∥ c)", "relative_intensity": 40, "raman_active": false, "kinetic_energy": "O 91%", "motion": "stretches Ta–O and Nb–O"}, {"frequency_cm-1": 707, "symmetry": "B2g", "relative_intensity": null, "raman_active": true, "kinetic_energy": "O 90%", "motion": "stretches Ta–O and Nb–O"}, {"frequency_cm-1": 710, "symmetry": "B2u (∥ b)", "relative_intensity": 60, "raman_active": false, "kinetic_energy": "O 90%", "motion": "stretches Ta–O and Nb–O"}, {"frequency_cm-1": 712, "symmetry": "B3g", "relative_intensity": null, "raman_active": true, "kinetic_energy": "O 89%", "motion": "stretches Ta–O and Nb–O"}, {"frequency_cm-1": 719, "symmetry": "Au", "relative_intensity": null, "raman_active": false, "kinetic_energy": "O 90%", "motion": "stretches Ta–O and Nb–O"}, {"frequency_cm-1": 720, "symmetry": "B1g", "relative_intensity": null, "raman_active": true, "kinetic_energy": "O 89%", "motion": "stretches Ta–O and Nb–O"}, {"frequency_cm-1": 724, "symmetry": "Ag", "relative_intensity": null, "raman_active": true, "kinetic_energy": "O 91%", "motion": "stretches Ta–O and Nb–O"}, {"frequency_cm-1": 946, "symmetry": "B2g", "relative_intensity": null, "raman_active": true, "kinetic_energy": "O 95%", "motion": "stretches Ta–O and Nb–O"}, {"frequency_cm-1": 973, "symmetry": "B3u (∥ a)", "relative_intensity": 0, "raman_active": false, "kinetic_energy": "O 100%", "motion": "stretches Ta–O and Nb–O"}, {"frequency_cm-1": 973, "symmetry": "B1u (∥ c)", "relative_intensity": 0, "raman_active": false, "kinetic_energy": "O 95%", "motion": "stretches Nb–O"}, {"frequency_cm-1": 1008, "symmetry": "B2g", "relative_intensity": null, "raman_active": true, "kinetic_energy": "O 97%", "motion": "stretches Ta–O and Nb–O"}, {"frequency_cm-1": 1011, "symmetry": "B3u (∥ a)", "relative_intensity": 0, "raman_active": false, "kinetic_energy": "O 96%", "motion": "stretches Nb–O"}, {"frequency_cm-1": 1021, "symmetry": "Ag", "relative_intensity": null, "raman_active": true, "kinetic_energy": "O 99%", "motion": "stretches Ta–O and Nb–O"}, {"frequency_cm-1": 1021, "symmetry": "B1u (∥ c)", "relative_intensity": 0, "raman_active": false, "kinetic_energy": "O 98%", "motion": "stretches Nb–O and Ta–O"}]}, "structure": {"cell": {"a": 12.286, "b": 5.707, "c": 7.137}, "sites": [["Ta", "4c", 0.1552, 0.25, 0.4679], ["Nb", "4c", 0.4448, 0.25, 0.6501], ["O", "4a", 0, 0, 0], ["O", "4c", 0.0772, 0.25, 0.6899], ["O", "4c", 0.3037, 0.25, 0.5183], ["O", "8d", 0.1198, 0.511, 0.3323]], "relaxed_in": "r²SCAN", "starting_structure": "a calculated one from the Materials Project"}, "ground_state": {"method": "r²SCAN", "program": "dft", "energy_above_hull_meV_per_atom": 89, "magnetic_order": "none"}, "notes_on_the_results": {"notes": ["The second strongest line, at 669 cm⁻¹, is 99% as strong as the strongest, so a small error could make them change places.", "The Born charges, as means over directions and each element's atoms, are 5.18 for Ta, 8.88 for Nb and −2.81 for O. A line's dipole needn't follow from the mean Born charges, since their principal values run from −7.97 to −0.89 for O.", "The lowest vibration at Γ, at 17i cm⁻¹, is too near zero to tell whether the crystal would distort."]}, "run_times": {"this_property": ["r²SCAN DFPT Γ-point phonons, permittivity and Born charges with their ground state (28 atoms, 36 k-points, further k-points of its own for the field's response): 1.8 min on 16 vCPUs (AMD EPYC)."]}}